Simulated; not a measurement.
{"formula": "BaAg2GeSe2S2", "space_group": "Fmm2", "property": "refractive index and optical absorption", "method": {"name": "r²SCAN+rVV10 by independent particles, moved to HSE06's gap, without excitons, local fields, phonons or spin–orbit coupling", "program": "dft", "known_error": "In our tests on 54 crystals with direct gaps over 1.2 eV, it missed the refractive index measured below the gap by 3% on average, while Abbe numbers were about a quarter too high, and absorption near the edge was often only half the measured."}, "notes": ["The onsets share the error of HSE06's gap. In our tests on 80 compounds of Cu or Ag, HSE06 missed the measured gap by 0.35 eV on average, and was usually too narrow.", "Coordinates of k are in the reciprocal axes of the conventional cell.", "The remaining notes are on the crystal's structure and ground state.", "r²SCAN+rVV10 puts Cu's and Ag's filled d levels too high, so such a compound's gap is typically 0.6 to 1.1 eV too narrow, and can close."], "caution": "Some of these results are doubtful; see the notes after them.", "values": {"refractive_index_at_long_wavelengths": 2.53, "electronic_permittivity": 6.42, "refractive_index_at_589_nm": 2.75, "refractive_index_at_589_nm_by_polarisation": {"along a": 2.8, "along b": 2.87, "along c": 2.58}, "birefringence_at_long_wavelengths": 0.226, "birefringence_at_589_nm": 0.294, "abbe_number": null, "onset_of_direct_absorption_at_1_per_μm_eV": 2.5, "onset_above_band_gap_eV": 1.26, "onset_of_direct_absorption_at_10_per_μm_eV": 2.99, "direct_absorption_at_589_nm_per_μm": 0.064, "efficiency_of_an_ideal_solar_cell_0.5_μm_thick_by_direct_absorption_percent": 5.8}, "structure": {"cell": {"a": 9.748, "b": 9.984, "c": 8.125}, "sites": [["Ag", "8b", 0.25, 0.25, 0], ["Ba", "4a", 0, 0, 0.2325], ["Ge", "4a", 0, 0, 0.7245], ["Se", "8c", 0, 0.1941, 0.8888], ["S", "8d", 0.189, 0, 0.5727]], "relaxed_in": "r²SCAN+rVV10", "starting_structure": "a calculated one from the Open Quantum Materials Database"}, "ground_state": {"method": "r²SCAN+rVV10", "program": "dft", "energy_above_hull_meV_per_atom": 9, "magnetic_order": "none"}, "notes_on_the_results": {"notes": ["Every transition is moved up by 0.63 eV, which makes the least direct gap 1.69 eV, as in HSE06. The band gap in HSE06 is 1.24 eV, and without phonons nothing is absorbed between the two.", "The transition across r²SCAN+rVV10's least direct gap, at the zone-boundary point k = (0, 0, 1), is forbidden or nearly so: its Kane energy 2|p|²/m is under 0.01 eV. The first transition at that point whose mean Kane energy is 1 eV or more lies 2.08 eV higher.", "Direct absorption that is under 1 per μm, but can still matter in a thick piece, begins at the least direct gap of 1.69 eV.", "Some polarisation reaches 1 per μm at 2.44 eV, and at 2.70 eV all of them do, a spread of 0.26 eV. By axis, it is first reached at 2.70 eV along a, 2.60 eV along b and 2.44 eV along c.", "Up to 9 eV, the mean ε₂, smoothed by 0.1 eV, has peaks of 7.5 at 4.3 eV and 8.5 at 6.3 eV.", "Light of 589 nm lies above the direct gap, so the index there is the real part of a complex one, which we haven't tested and which can change fast with the wavelength. The mean index rises by 0.2392 from 656 to 486 nm, for an Abbe number of 7.3, which doesn't count, since the crystal absorbs at or near those wavelengths.", "Sunlight (AM1.5G) offers 37.9 mA/cm² above the band gap of 1.24 eV, of which a film 500 nm thick on a mirror, with no reflection at its front, absorbs 7.0 by direct transitions. With only the radiative loss of a perfect absorber with that gap, a film's efficiency would be 5.8%. With so indirect a gap a real film also absorbs with a phonon's help, as silicon does, and could be far more efficient."]}, "run_times": {"this_property": ["HSE06 single point with band energies (8 atoms, 105 k-points, bands at 1 k-point): 12 s on 16 vCPUs (AMD EPYC).", "r²SCAN+rVV10 single point with independent-particle optics (8 atoms, 192 k-points, 48-point k-mesh for the optics, 95 bands, k·p interpolation between the k-points): 54 s on 4 vCPUs (Intel Xeon).", "r²SCAN+rVV10 single point with independent-particle optics (8 atoms, 192 k-points, 1 k-point for the optics, 18 empty bands): 40 s on 4 vCPUs (Intel Xeon).", "Together these used 9.5 vCPU-minutes."]}}